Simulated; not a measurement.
{"formula": "Mn2Ge3O8", "space_group": "C2/m", "property": "magnetic ground state among collinear orders", "method": {"name": "r²SCAN+U (U = 1.7 eV on Mn)", "program": "dft", "known_error": "On oxides and halides with a U in our tests, it told rightly whether a magnet has a net moment or is an antiferromagnet in 158 of 184, missed measured ordered moments by 0.3 μB on average, and gave an order to 10 of 11 that really have none. Its competing phases and elements may have used one too. Put on one zero, their energies agreed within 0.13 meV per atom in nine of ten, but about one magnetic run in fifty ended in another state."}, "notes": ["The moments are spins alone, and a site's is that within a sphere whose radius is about 0.4 of its atom's shortest bond.", "A label such as O3 counts that element's sites, in the structure's order.", "In our tests on oxides of divalent Mn or Ni, the gap in r²SCAN with a U was mostly too narrow, by up to 1.8 eV."], "caution": "Some of these results are doubtful; see the notes after them.", "structure": {"cell": {"a": 10.498, "b": 5.771, "c": 4.881, "beta": 109.36}, "sites": [["Mn", "4i", 0.2809, 0, 0.8461], ["Ge", "2a", 0, 0, 0], ["Ge", "4h", 0, 0.2629, 0.5], ["O", "4i", 0.1007, 0, 0.4046], ["O", "4i", 0.3935, 0, 0.5618], ["O", "8j", 0.1067, 0.2236, 0.8926]], "relaxed_in": "r²SCAN+U (U = 1.7 eV on Mn)", "starting_structure": "a calculated one from the Alexandria database"}, "values": {"magnetic_order": "antiferromagnetic", "kind_of_order_is_decided_in_this_method": true, "net_moment_μB_per_formula_unit": 0.0, "site_moments_μB": {"Mn": [4.19, -4.19], "O3": [0.04, -0.04]}, "list_of_orders": [{"order": "the ground state's order (spins opposed in none of the Mn–Mn pairs at 3.41 Å and 2/3 at 4.33 Å)", "energy_meV_per_magnetic_atom": -2.9}, {"order": "spins opposed in none of the Mn–Mn pairs at 3.41 Å and 1/3 at 4.33 Å", "energy_meV_per_magnetic_atom": -2.6}, {"order": "spins opposed in half of the Mn–Mn pairs at 3.41 Å and 1/3 at 4.33 Å", "energy_meV_per_magnetic_atom": -1.5}, {"order": "spins opposed in none of the Mn–Mn pairs at 3.41 Å and all at 4.33 Å", "energy_meV_per_magnetic_atom": -1.3}, {"order": "parallel spins", "energy_meV_per_magnetic_atom": 0}, {"order": "spins opposed in all of the Mn–Mn pairs at 3.41 Å and 1/3 at 4.33 Å", "energy_meV_per_magnetic_atom": 0.3}]}, "ground_state": {"method": "r²SCAN+U", "program": "dft", "energy_above_hull_meV_per_atom": 4}, "notes_on_the_results": {"notes": ["By their coarse meshes of k-points, the list's energies can be several meV off.", "Spins are parallel out to 3.41 Å, and opposed in 2/3 of the Mn–Mn pairs at 4.33 Å and in all at 4.88 Å. The spins form (001) layers 1.4 to 3.2 Å apart, two up and two down.", "This is the lowest state found from 12 collinear starts. The list's distances and energies, per Mn, are from rougher runs with fewer k-points, on the structure relaxed from parallel spins. With the full k-points, and relaxed only where that promised a gain, this state lies 2.9 meV per Mn below parallel spins. Relaxing this order promised next to no gain, so its structure is the one to which the parallel start relaxed. The list leaves out further states, from −1.1 up."]}}